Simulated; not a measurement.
{"formula": "Hg(OH)F", "space_group": "P2_12_12_1", "property": "surface energy and band edges", "of": {"face": "(0 0 1)", "termination": "Hg, with OHF at 0.20 Å beneath it as cut"}, "method": {"name": "r²SCAN on a slab, with HSE06 for the band edges that are marked so", "program": "dft", "known_error": "In our tests on ten faces, ionisation energies were on average 0.4 eV off in HSE06 and 0.8 in r²SCAN, and up to 1.1 and 1.7 too low (MgO), and seven faces' affinities 0.3 and 0.4 eV off on average, and up to 0.9 and 1.2; the surface energy is untested."}, "notes": ["The cut breaks 6.8 Hg–F (2.53 Å) and 6.8 Hg–O (2.11 Å) bonds per nm², for the two new faces together.", "The slab is bare and stoichiometric. A learned potential (PET-OMat) chose its cut and starting positions, from which r²SCAN relaxed it, with its middle held. A reconstruction may have been missed.", "The values leave out spin–orbit coupling.", "The remaining notes are on the crystal's structure and ground state.", "The gap in r²SCAN is typically 20 to 30% too narrow, by our tests."], "caution": "Some of these results are doubtful; see the notes after them.", "values": {"surface_energy_J_per_m2": 0.48, "ionisation_energy_eV": 6.66, "electron_affinity_eV": 4.94, "ionisation_energy_hse06_eV": 7.35, "electron_affinity_hse06_eV": 4.51, "gap_at_face_eV": 1.72, "tensile_surface_stress_averaged_over_directions_N_per_m": 0.6, "outer_atoms_move_out_from_slab_middle_A": {"Hg": -0.01}}, "structure": {"cell": {"a": 4.945, "b": 5.969, "c": 6.921}, "sites": [["Hg", "4a", 0.2463, 0.0039, 0.1386], ["O", "4a", 0.0361, 0.9023, 0.3891], ["H", "4a", 0.1397, 0.4893, 0.1081], ["F", "4a", 0.0957, 0.392, 0.6109]], "relaxed_in": "r²SCAN", "starting_structure": "a measured one from the Crystallography Open Database", "slab": {"atoms": 48, "thickness_A": 20.8, "surface_cell": {"a": 4.95, "b": 5.97, "gamma": 90.0}}}, "ground_state": {"method": "r²SCAN", "program": "dft", "energy_above_hull_meV_per_atom": 0, "magnetic_order": "none"}, "notes_on_the_results": {"notes": ["Relaxing moves F atoms by up to 1.2 Å, so the values are of a face that has rearranged, and may no longer end as it was cut.", "Another cut of this face gives 0.46 J/m²."]}, "run_times": {"this_property": ["The learned potential PET-OMat, first guess at the structure, which DFT may not use (16 atoms): 11 s on 4 vCPUs (AMD EPYC).", "The learned potential PET-OMat, screening and relaxations of candidate slabs, 3 runs (at most 128 atoms): from 2.1 min (1 face) to 11 min (13 faces) on 16 vCPUs, summing to 15 min.", "r²SCAN relaxation in a fixed cell, 10 runs (cell with vacuum): from 26 s (32 atoms, 12 k-points, 9 steps) to 64 s (80 atoms, 9 k-points, 9 steps) on 16 vCPUs, summing to 7.6 min.", "r²SCAN single point, 9 runs: from 8 s (16 atoms, 75 k-points) to 50 s (48 atoms, 6 k-points, cell with vacuum) on 4 vCPUs (Intel Xeon), summing to 3.4 min.", "r²SCAN single point, 9 runs (cell with vacuum): from 11 s (32 atoms, 20 k-points) to 47 s (80 atoms, 12 k-points) on 16 vCPUs, summing to 4.1 min.", "r²SCAN single point with band energies, 5 runs (cell with vacuum): from 36 s (48 atoms, 20 k-points, bands at 28 k-points) to 2.0 min (80 atoms, 12 k-points, bands at 22 k-points) on 16 vCPUs (Intel Xeon), summing to 6.5 min.", "r²SCAN single point with band energies, 2 runs (16 atoms, 54 k-points, bands at 1 k-point): 12 s each on 4 vCPUs (Intel Xeon).", "HSE06 single point with band energies (16 atoms, 54 k-points, bands at 3 k-points): 21 s on 16 vCPUs (Intel Xeon).", "HSE06 single point, 5 runs (cell with vacuum): from 33 s (32 atoms, 9 k-points) to 1.9 min (48 atoms, 6 k-points) on 16 vCPUs (Intel Xeon), summing to 5.7 min.", "Together these used 11 vCPU-hours.", "These runs were for 5 cuts of its faces together."]}}